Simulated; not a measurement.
{"formula": "Al4C2SeS", "space_group": "I-4", "property": "Seebeck coefficient against doping and temperature", "of": {"carriers": "electrons"}, "method": {"name": "Boltzmann equation at a constant relaxation time, on r²SCAN's bands with spin–orbit coupling", "program": "The DFT code and BoltzTraP2 26.3.1"}, "notes": ["BoltzTraP2 interpolated the bands from 307 k-points that symmetry leaves distinct, and misses further points near the edges by about 1 meV.", "Each mass is that of one parabolic band with as many electrons and the same conductivity or Seebeck coefficient.", "The values without an axis are for grains of all orientations side by side.", "While one sign of carrier conducts, the coefficient depends on how the relaxation time changes with energy, and not on its length. The second set of values has scattering in proportion to the density of states, which in doped crystals missed measurements by more, nearly always falling short, and sometimes had the wrong sign.", "Doping only moves the Fermi level in the static crystal's bands, which is crude at 10²¹ per cm³. Phonon drag and polarons are left out, and whether the crystal can be so doped or so heated isn't calculated.", "The remaining notes are on the crystal's structure and ground state.", "The gap in r²SCAN is typically 20 to 30% too narrow, by our tests."], "caution": "Some of these results are doubtful; see the notes after them.", "structure": {"cell": {"a": 5.099, "c": 9.741}, "sites": [["Al", "8g", 0.1685, 0.2448, 0.1273], ["C", "2a", 0, 0, 0], ["C", "2c", 0, 0.5, 0.25], ["Se", "2b", 0, 0, 0.5], ["S", "2d", 0, 0.5, 0.75]], "relaxed_in": "r²SCAN", "starting_structure": "a calculated one from the Open Quantum Materials Database"}, "values": {"net_doping_per_cm3": [1e+18, 1e+19, 1e+20, 1e+21], "seebeck_coefficient_microvolt_per_K": {"300 K": [-353, -169, -61, null], "600 K": [-453, -261, -114, null], "900 K": [-521, -327, -160, null]}, "seebeck_coefficient_with_scattering_by_density_of_states_microvolt_per_K": {"300 K": [-303, -126, -18, null], "600 K": [-390, -199, -53, null], "900 K": [-444, -250, -87, null]}, "seebeck_coefficient_by_axis_microvolt_per_K": {"a": {"300 K": [-352, -168, -58, null], "600 K": [-450, -258, -110, null], "900 K": [-517, -323, -156, null]}, "c": {"300 K": [-355, -171, -69, null], "600 K": [-462, -271, -127, null], "900 K": [-536, -341, -173, null]}}, "conductivity_over_relaxation_time_1e18_per_ohm_m_s": {"300 K": [0.086, 0.85, 7.9, null], "600 K": [0.083, 0.82, 7.8, null], "900 K": [0.08, 0.79, 7.6, null]}, "conductivity_over_relaxation_time_by_axis_1e18_per_ohm_m_s": {"a": {"300 K": [0.1, 1.0, 9.0, null], "600 K": [0.096, 0.95, 8.8, null], "900 K": [0.091, 0.91, 8.5, null]}, "c": {"300 K": [0.055, 0.55, 5.6, null], "600 K": [0.055, 0.55, 5.7, null], "900 K": [0.056, 0.56, 5.8, null]}}, "fermi_level_above_the_conduction_band_bottom_eV": {"300 K": [-0.04, 0.04, 0.21, null], "600 K": [-0.14, -0.01, 0.19, null], "900 K": [-0.26, -0.08, 0.16, null]}, "conductivity_mass_in_electron_masses": {"300 K": [0.33, 0.33, 0.36, null], "600 K": [0.34, 0.34, 0.36, null], "900 K": [0.35, 0.36, 0.37, null]}, "seebeck_mass_in_electron_masses": {"300 K": [0.33, 0.34, 0.44, null], "600 K": [0.37, 0.37, 0.46, null], "900 K": [0.41, 0.42, 0.48, null]}, "highest_power_factor_over_relaxation_time_1e10_W_per_m_K2_s": {"300 K": 3.1, "600 K": 11, "900 K": 23}, "doping_at_that_power_factor_per_cm3": {"300 K": 2e+20, "600 K": 2e+20, "900 K": 4e+20}, "seebeck_coefficient_at_that_power_factor_microvolt_per_K": {"300 K": -50, "600 K": -80, "900 K": -86}, "with_a_coefficient_of_at_least_100_microvolt_per_K": {"highest_power_factor_over_relaxation_time_1e10_W_per_m_K2_s": {"300 K": 2.5, "600 K": 11, "900 K": 23}, "doping_at_that_power_factor_per_cm3": {"300 K": 2e+19, "600 K": 1e+20, "900 K": 3e+20}, "seebeck_coefficient_at_that_power_factor_microvolt_per_K": {"300 K": -127, "600 K": -101, "900 K": -101}}, "gap_of_these_bands_eV": 1.84}, "ground_state": {"method": "r²SCAN", "program": "dft", "energy_above_hull_meV_per_atom": 8, "magnetic_order": "none"}, "notes_on_the_results": {"notes": ["The bands have a gap of 1.84 eV, against a gap of 1.87 eV without spin–orbit coupling.", "Within 0.3 eV of their bottom, the conduction bands have minima at Γ (one valley) and at the zone-boundary point k = (0, 0, 1) (one valley, 0.19 eV higher). Here k is in the reciprocal axes of the conventional cell. Valleys with a barrier of under 15 meV between them count as one.", "A null Seebeck coefficient at one doping is where the Fermi level would lie over 0.5 eV beyond the gap, which wasn't calculated.", "The highest power factor is sought among the dopings of 10¹⁷ to 10²¹ per cm³ that give the coefficient the carriers' own sign, and leave the Fermi level within 0.5 eV of the gap. At 300, 600 and 900 K its coefficient is under 100 μV/K in size, so the carriers' own conduction of heat would leave a poor thermoelectric."], "on_the_method": {"known_error": "In our only tests with gaps over 1 eV in r²SCAN, on three oxides and TiCoSb, whose gaps reach 2.2 eV, it fell short of all 14 measured coefficients, typically by a third."}}, "run_times": {"this_property": ["r²SCAN+SOC single point with band energies, 3 runs (8 atoms, 75 k-points): from 10 s (bands at 48 k-points) to 18 s (bands at 129 k-points) on 16 vCPUs (AMD EPYC), summing to 46 s.", "BoltzTraP2, band interpolation and Boltzmann transport (8 atoms, 14 bands, 307 irreducible k-points): 8 s on 4 vCPUs (AMD EPYC).", "BoltzTraP2, band interpolation and search for valleys (8 atoms, 14 bands, 307 irreducible k-points): 4 s on 4 vCPUs (AMD EPYC).", "Together these used 13 vCPU-minutes."]}}